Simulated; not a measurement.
{"formula": "AcVGe3", "space_group": "P6_3/mmc", "property": "magnetic ground state among collinear orders", "method": {"name": "r²SCAN", "program": "dft", "known_error": "On metals of V to Ni other than oxides and halides in our tests, it told rightly whether a magnet has a net moment or is an antiferromagnet in 82 of 96, made strong magnets' net moments 14% too large on average, and gave moments to 13 of 22 that have no magnetic order."}, "notes": ["The moments are spins alone, and a site's is that within a sphere whose radius is about 0.4 of its atom's shortest bond.", "The values with spin–orbit coupling rest on a further run, with no atom moved and the spins started along c. All the others leave it out.", "Plain r²SCAN's moments in the antiferromagnetic metals that we tested were about right where the measured ones are large, but 1 to 2 μB too high where those are about 2 μB or less. Plain r²SCAN also gives moments, small or large, to many metals that have no magnetic order."], "caution": "Some of these results are doubtful; see the notes after them.", "structure": {"cell": {"a": 6.36, "c": 5.964}, "sites": [["Ac", "2c", "1/3", "2/3", 0.25], ["V", "2a", 0, 0, 0], ["Ge", "6h", 0.8028, 0.6056, 0.25]], "relaxed_in": "r²SCAN", "starting_structure": "a calculated one from the Alexandria database"}, "values": {"magnetic_order": "antiferromagnetic", "kind_of_order_is_decided_in_this_method": true, "net_moment_μB_per_formula_unit": 0.0, "site_moments_μB": {"V": [1.77, -1.77]}, "with_spin_orbit": {"sizes_of_spin_moments_μB": {"V": 1.77}}, "without_it_on_the_same_k_points": {"sizes_of_spin_moments_μB": {"V": 1.77}}, "list_of_orders": [{"order": "the ground state's order (spins opposed in all of the V–V pairs at 2.99 Å and none at 6.33 Å)", "energy_meV_per_magnetic_atom": -166}, {"order": "spins opposed in all of the V–V pairs at 2.99 Å and 2/3 at 6.33 Å", "energy_meV_per_magnetic_atom": -124}, {"order": "spins opposed in half of the V–V pairs at 2.99 Å and none at 6.33 Å", "energy_meV_per_magnetic_atom": -78}, {"order": "spins opposed in half of the V–V pairs at 2.99 Å and 2/3 at 6.33 Å", "energy_meV_per_magnetic_atom": -64}, {"order": "parallel spins (1.3 μB on V)", "energy_meV_per_magnetic_atom": 0}]}, "ground_state": {"method": "r²SCAN", "program": "dft", "energy_above_hull_meV_per_atom": 0}, "notes_on_the_results": {"notes": ["By their coarse meshes of k-points, the list's energies can be several meV off.", "Spins are opposed in all of the V–V pairs at 2.98 Å. The spins form alternating (001) layers, 3.0 Å apart.", "This is the lowest state found from eight collinear starts. The list's distances and energies, per V, are from rougher runs with fewer k-points, on the structure relaxed from parallel spins. With the two compared states relaxed and with the full k-points, this state lies 174 meV per V below parallel spins. The list leaves out further states, from −20 up."]}}